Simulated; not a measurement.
{"formula": "LaCuO3", "space_group": "Pnma", "property": "orbital make-up of the electronic states", "method": {"name": "r²SCAN, with Löwdin's projections of the states", "program": "our DFT code", "known_error": "In our tests on 61 crystals, our DFT code and VASP agreed within 0.05 eV on a centre and 1 point on a share nine times in ten, but another choice of orbitals often changes a share by 10 to 60% of itself, and typically moves a centre by 0.1 eV, or by 0.3 for an early metal's d and 0.7 for a metal's p."}, "notes": ["Our DFT code projects the states on free atoms' orbitals, made orthogonal by Löwdin's method, and our own script averages over energy, so counts and shares are approximate.", "A shell's centre is the mean energy of the middle 80% of its filled states, over all its element's atoms, and its marks are the means around their 10% and 90% points. Its count includes its share of the bonds, so a formally empty shell has one too.", "What a shell has below the lowest energy that is counted, as in the 2s bands of N, O and F, is left out, so its count can be short.", "Energies are from the valence-band top, and states are counted down to −12 eV. A shell may have gaps between its marks, so its centre is a mean and needn't be a level. Weight in a distant band can pull a mark far out, and the centre too.", "The shares of the highest filled and the lowest empty state are means over any states that are degenerate with them. Those within 0.3 eV can differ, since a flatter band nearby can outweigh that state.", "The rest of the states lies in shells that aren't named, such as most elements' outer s, or in no orbital, as between the atoms. Most metals' empty p shells aren't projected on, so their neighbours' counts and shares take in part of that weight.", "The d shell of La is wide enough to take in part of the neighbours' states, so its weight in the filled states can be too high.", "The f shell of La is empty in the free atom, so its count is mixed in from other states, and its weight in the filled states depends much on the projection.", "The remaining notes are on the crystal's structure and ground state.", "The measured crystal that matches it was made under high pressure, and may be only metastable at normal pressure.", "r²SCAN can choose the wrong magnetic order, or give one to a crystal that really has none."], "caution": "The crystal's structure or ground state is in some doubt; see the notes after the results.", "values": {"filled_shells": {"La 5d": {"electrons_per_atom": 1.1, "centre_eV": -3.09, "lower_mark_eV": -5.3, "upper_mark_eV": -1.4}, "La 4f": {"electrons_per_atom": 0.2, "centre_eV": -2.25, "lower_mark_eV": -4.9, "upper_mark_eV": -1.1}, "Cu 3d": {"electrons_per_atom": 8.9, "centre_eV": -3.7, "lower_mark_eV": -5.6, "upper_mark_eV": -1.4}, "O 2p": {"electrons_per_atom": 4.9, "centre_eV": -2.79, "lower_mark_eV": -5.5, "upper_mark_eV": -1.0}}, "shares_within_0.3_eV_of_the_valence_band_top_percent": {"O 2p": 72, "Cu 3d": 24, "La 5d": 1, "the rest": 3}, "shares_within_0.3_eV_of_the_conduction_band_bottom_percent": {"Cu 3d": 48, "O 2p": 42, "La 4f": 1, "La 5d": 1, "the rest": 8}, "shares_of_the_highest_filled_state_percent": {"O 2p": 73, "Cu 3d": 24, "the rest": 3}, "shares_of_the_lowest_empty_state_percent": {"Cu 3d": 53, "O 2p": 34, "La 4f": 1, "the rest": 11}}, "structure": {"cell": {"a": 5.426, "b": 7.676, "c": 5.514}, "sites": [["La", "4c", 0.0045, 0.25, 0.4967], ["Cu", "4a", 0, 0, 0], ["O", "4c", 0.4988, 0.25, 0.5623], ["O", "8d", 0.2451, 0.5335, 0.7452]], "relaxed_in": "r²SCAN", "starting_structure": "a calculated one from the Alexandria database"}, "ground_state": {"method": "r²SCAN", "program": "our DFT code", "energy_above_hull_meV_per_atom": 0, "magnetic_order": "antiferromagnetic"}, "notes_on_the_results": {"notes": ["The remaining notes are on the crystal's structure and ground state.", "Without a U, the gap in r²SCAN of a compound with moments on an open d shell can be several times too narrow."]}, "run_times": {"this_property": ["Our DFT code, r²SCAN single point with density of states (20 atoms, 144 k-points, 800-point k-mesh for the density of states, spin-polarised): 75 s on 16 vCPUs (AMD EPYC)."]}}